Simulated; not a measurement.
{"formula": "BaV2(P2O7)2", "space_group": "C2/c", "property": "magnetic ground state among collinear orders", "method": {"name": "r²SCAN+U (U = 1 eV on V)", "program": "dft", "known_error": "On oxides and halides with a U in our tests, it told rightly whether a magnet has a net moment or is an antiferromagnet in 158 of 184, missed measured ordered moments by 0.3 μB on average, and gave an order to 10 of 11 that really have none. Its competing phases and elements may have used one too. Put on one zero, their energies agreed within 0.13 meV per atom in nine of ten, but about one magnetic run in fifty ended in another state."}, "notes": ["The moments are spins alone, and a site's is that within a sphere whose radius is about 0.4 of its atom's shortest bond.", "A label such as V1 counts that element's sites, in the structure's order.", "A real form can lie above another if it is made at high pressure or temperature. DFT can also misrank two forms, as r²SCAN puts rutile above anatase, and hcp Co above bcc.", "In our tests on oxides, the gap in r²SCAN with a U missed measured ones by 0.5 eV on average, and was about as often too wide as too narrow."], "caution": "Some of these results are doubtful; see the notes after them.", "values": {"magnetic_order": "ferrimagnetic", "kind_of_order_is_decided_in_this_method": true, "net_moment_μB_per_formula_unit": 2.0, "magnetisation_T": 0.088, "site_moments_μB": {"V1": [1.55, -1.55], "V2": 1.55}, "list_of_orders": [{"order": "the ground state's order (spins opposed in all of the V1–V1 pairs at 4.87 Å, none of the V2–V2 pairs at 4.97 Å, half of the V1–V2 pairs at 5.38 Å and none of the V1–V1 pairs at 7.47 Å)", "energy_meV_per_magnetic_atom": -0.6}, {"order": "spins opposed in all of the V1–V1 pairs at 4.87 Å, all of the V2–V2 pairs at 4.97 Å, none of the V1–V2 pairs at 5.38 Å and half of the V1–V1 pairs at 7.47 Å", "energy_meV_per_magnetic_atom": 0.0}, {"order": "spins opposed in all of the V1–V1 pairs at 4.87 Å, all of the V2–V2 pairs at 4.97 Å, half of the V1–V2 pairs at 5.38 Å and none of the V1–V1 pairs at 7.47 Å", "energy_meV_per_magnetic_atom": 0.0}, {"order": "parallel spins", "energy_meV_per_magnetic_atom": 0}]}, "structure": {"cell": {"a": 10.663, "b": 10.467, "c": 9.731, "beta": 102.7}, "sites": [["Ba", "4c", 0.25, 0.25, 0], ["V", "4a", 0, 0, 0], ["V", "4e", 0, 0.4512, 0.25], ["P", "8f", 0.0603, 0.3107, 0.5568], ["P", "8f", 0.2192, 0.0436, 0.2999], ["O", "8f", 0.0232, 0.1741, 0.5819], ["O", "8f", 0.0328, 0.4006, 0.8915], ["O", "8f", 0.0669, 0.3342, 0.4054], ["O", "8f", 0.1294, 0.0831, 0.164], ["O", "8f", 0.153, 0.0085, 0.4175], ["O", "8f", 0.1828, 0.4407, 0.2098], ["O", "8f", 0.1999, 0.3264, 0.6561]], "relaxed_in": "r²SCAN+U (U = 1 eV on V)", "starting_structure": "a measured one from the Crystallography Open Database"}, "ground_state": {"method": "r²SCAN+U", "program": "dft", "energy_above_hull_meV_per_atom": 6}, "notes_on_the_results": {"notes": ["By their coarse meshes of k-points, the list's energies can be several meV off.", "The lowest orders that were compared lie within 1 meV per magnetic atom of each other, so in this method the crystal would order only below about 10 K, if at all, unless other pairs of spins couple more strongly.", "The crystal lies 6 meV per atom above another structure of this formula, one from the Materials Project in space group P-1.", "Spins are opposed in all of the V1–V1 pairs at 4.87 Å and in none of the V2–V2 pairs at 4.97 Å.", "This is the lowest state found from 12 collinear starts. The list's distances and energies, per V, are from rougher runs with fewer k-points, on the structure relaxed from parallel spins. With the full k-points, and relaxed only where that promised a gain, this state lies 0.6 meV per V below parallel spins. Relaxing this order promised next to no gain, so its structure is the one to which the parallel start relaxed. The list leaves out further states, from 0.0 up.", "The electrons with a U may settle in several states, and this is the lowest that a search found in this cell."]}}